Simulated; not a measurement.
{"formula": "Sn3SbAs2", "space_group": "Fmm2", "property": "Mössbauer parameters", "of": {"nucleus": "121Sb"}, "method": {"name": "r²SCAN+rVV10", "program": "dft", "known_error": "In our tests its isomer shifts missed 16 measured ones by 0.5 mm/s on average, and its quadrupole couplings missed 83 measured ones of various elements, three of them Sb's, by 10% in the median."}, "notes": ["The parameters are for atoms at rest. Velocities are for the γ ray of 37.13 keV. The coupling is eQVzz, for the ground level's tabulated quadrupole moment Q of −543 mb (Stone, IAEA, INDC(NDS)-0833, 2021).", "The isomer shift is against InSb, from the density at the nucleus by a straight line that is fitted to the measured shifts of 16 sites. In our tests that line put InSb itself at +0.47 mm/s, and not at zero. How well it ranks similar crystals hasn't been tested.", "Spin–orbit coupling is left out, which can move the gradients at and beside Sn and Sb. In our tests it moved some heavy elements' by next to nothing, and Bi's in Bi₂Se₃ by over half."], "values": {"sites": {"Sb": {"isomer_shift_mm_per_s": -0.92, "quadrupole_coupling_mm_per_s": 4.31, "Vzz_1e21_V_per_m2": -9.82, "asymmetry": 0.08, "Vzz_axis": "along c (towards a neighbouring Sn)"}}}, "structure": {"cell": {"a": 5.759, "b": 17.122, "c": 6.389}, "sites": [["Sn", "4a", 0, 0, 0], ["Sn", "8c", 0, 0.1726, 0.4673], ["Sb", "4a", 0, 0, 0.5514], ["As", "8c", 0, 0.1675, 0.0449]], "relaxed_in": "r²SCAN+rVV10", "starting_structure": "a calculated one from the Alexandria database"}, "ground_state": {"method": "r²SCAN+rVV10", "program": "dft", "energy_above_hull_meV_per_atom": 22, "magnetic_order": "none"}, "notes_on_the_results": {"notes": ["By Löwdin's projections, Sb's valence shell holds 1.61 s and 3.36 p electrons, of which the p orbital along the axis of Vzz holds 1.18 electrons, and the two across it 1.09 each on average. These counts move charge from anions to cations, so they compare only between sites with like neighbours, and to about 0.03 electron. In our tests an imbalance of under 0.2 electron followed the gradient poorly. In a few test crystals an s electron was worth about −19 mm/s of shift, and a p electron +1."]}, "run_times": {"this_property": ["r²SCAN+rVV10 single point with electric field gradients, 2 runs (6 atoms): 17 s (1,296 k-points) and 24 s (2,700 k-points) on 16 vCPUs (AMD EPYC).", "r²SCAN+rVV10 single point (6 atoms, 576 k-points): 29 s on 4 vCPUs (AMD EPYC).", "Together these used 13 vCPU-minutes."]}}